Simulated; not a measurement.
{"formula": "MgTiCu4In2", "space_group": "P4/mmm", "property": "orbital make-up of the electronic states", "method": {"name": "r²SCAN, with Löwdin's projections of the states", "program": "our DFT code", "known_error": "In our tests on 61 crystals, our DFT code and VASP agreed within 0.05 eV on a centre and 1 point on a share nine times in ten, but another choice of orbitals often changes a share by 10 to 60% of itself, and typically moves a centre by 0.1 eV, or by 0.3 for an early metal's d and 0.7 for a metal's p."}, "notes": ["Our DFT code projects the states on free atoms' orbitals, made orthogonal by Löwdin's method, and our own script averages over energy, so counts and shares are approximate.", "A shell's centre is the mean energy of the middle 80% of its filled states, over all its element's atoms, and its marks are the means around their 10% and 90% points. Its count includes its share of the bonds, so a formally empty shell has one too.", "Energies are from the Fermi level, and states are counted down to −12 eV, or −17 for Ti 3d, In 5s and In 5p. A shell may have gaps between its marks, so its centre is a mean and needn't be a level. Weight in a distant band can pull a mark far out, and the centre too.", "Densities of states are of both spins, and are converged to about 5%, except beside narrow peaks and in dips. Those at the Fermi level are averaged over about 0.1 eV, so beside a steep edge they take in its tail.", "The rest of the states lies in shells that aren't named, such as most elements' outer s, or in no orbital, as between the atoms. Most metals' empty p shells aren't projected on, so their neighbours' counts and shares take in part of that weight.", "These states are calculated without spin–orbit coupling, which would split In 5p."], "caution": "The crystal's structure or ground state is in some doubt; see the notes after the results.", "values": {"filled_shells": {"Ti 3d": {"electrons_per_atom": 3.0, "centre_eV": -1.74, "lower_mark_eV": -4.7, "upper_mark_eV": -0.2}, "Cu 3d": {"electrons_per_atom": 9.7, "centre_eV": -3.51, "lower_mark_eV": -4.3, "upper_mark_eV": -2.7}, "In 5s": {"electrons_per_atom": 1.3, "centre_eV": -6.66, "lower_mark_eV": -8.9, "upper_mark_eV": -2.2}, "In 5p": {"electrons_per_atom": 3.1, "centre_eV": -3.34, "lower_mark_eV": -6.3, "upper_mark_eV": -0.8}}, "states_at_the_fermi_level_per_eV_per_atom": 0.2, "mean_states_per_eV_per_atom_in_ranges_from_the_fermi_level": {"−1.5 to 0 eV": 0.41, "−0.3 to 0 eV": 0.36, "0 to 0.3 eV": 0.18, "0 to 1.5 eV": 0.47}, "shares_at_the_fermi_level_percent": {"Ti 3d": 45, "In 5p": 23, "Cu 3d": 12, "In 5s": 2, "the rest": 19}, "states_at_the_fermi_level_per_eV_per_atom_of_its_element": {"Ti 3d": 0.7, "Cu 3d": 0.047, "In 5s": 0.014, "In 5p": 0.18}}, "structure": {"cell": {"a": 4.408, "c": 6.297}, "sites": [["Mg", "1a", 0, 0, 0], ["Ti", "1d", 0.5, 0.5, 0.5], ["Cu", "4i", 0, 0.5, 0.2591], ["In", "1b", 0, 0, 0.5], ["In", "1c", 0.5, 0.5, 0]], "relaxed_in": "r²SCAN", "starting_structure": "a calculated one from the Open Quantum Materials Database"}, "ground_state": {"method": "r²SCAN", "program": "our DFT code", "energy_above_hull_meV_per_atom": 35, "magnetic_order": "antiferromagnetic"}, "notes_on_the_results": {"notes": ["Within 1.5 eV of the Fermi level the density of states, per eV and atom and averaged over about 0.1 eV, is highest (0.92) at +1.25 eV. Within 1.5 eV of the Fermi level it is lowest (0.17) at +0.10 eV.", "The remaining notes are on the crystal's structure and ground state.", "Only some starts reach its moments, and DFT often gives such a metal moments that the real one lacks, so this one's may not be real."]}, "run_times": {"this_property": ["Our DFT code, r²SCAN single point with density of states (16 atoms, 7×7×7 k-mesh, 12×12×12 k-mesh for the density of states, spin-polarised): 55 s on 16 vCPUs (AMD EPYC)."]}}